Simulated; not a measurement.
{"formula": "Y3Al", "space_group": "Immm", "property": "Bader charges", "method": {"name": "r²SCAN, with Bader's analysis of the density", "program": "our DFT code", "known_error": "In our tests on over 100 crystals, our DFT code's and VASP's mean charges of an element differed by 0.01 e in the median, and by about 0.3 e at most, in perchlorates, where our DFT code's match a calculation with all the electrons."}, "notes": ["A Bader charge is not an oxidation state: in a salt it's usually smaller, and in an alloy it also counts how the atoms share the space.", "Our own script averages the atoms' charges, and gives any maximum of the density on a bond between two like atoms of a non-metal or metalloid to those atoms.", "Electrons between the atoms, as in an electride, count as an atom's unless the density has a maximum there."], "caution": "Some of these results are doubtful; see the notes after them.", "structure": {"cell": {"a": 3.793, "b": 5.263, "c": 11.372}, "sites": [["Y", "2a", 0, 0, 0], ["Y", "4j", 0.5, 0, 0.2855], ["Al", "2c", 0.5, 0.5, 0]], "relaxed_in": "r²SCAN", "starting_structure": "a calculated one from the Alexandria database"}, "values": {"mean_charges_e": {"Y": null, "Al": -2.18}, "mean_basin_volumes_Å3": {"Y": 23.1, "Al": 39.2}, "electrons_outside_the_atoms_per_formula_unit": null}, "ground_state": {"method": "r²SCAN", "program": "our DFT code", "energy_above_hull_meV_per_atom": 34, "magnetic_order": "none"}, "notes_on_the_results": {"notes": ["The density has maxima away from the nuclei, whose 0.55 electrons per formula unit belong to no atom.", "Some are so faint that a small change of the density could remove them. Y has +0.91 e with them and about +0.73 without, so its charge is not settled.", "The basins leave out 4% of the cell, where the density is under 0.001 electrons per bohr³ or belongs to no atom."]}, "run_times": {"this_property": ["Our DFT code, r²SCAN single point with Bader charges (4 atoms, 2,000 k-points): 30 s on 4 vCPUs (Intel Xeon)."]}}